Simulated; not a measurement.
{"material": "amorphous Hf₅₀Si₄₅Ta₅ oxide", "nominal_atomic_percent": {"Hf": 16.53, "O": 66.94, "Si": 14.88, "Ta": 1.65}, "how_its_cells_were_made": "The learned potential PET-MAD-S 1.6 cooled 6 melts of about 102 atoms (starting temperature 4200 to 4500 K) at 91 to 99 K/ps, with its pressure corrected to DFT's, to 45% of their starting temperature, and then to 300 K in a few ps. VASP, in r²SCAN+rVV10 without spin, then relaxed each glass's atoms and volume at 0 K. Springs kept the hot anions from pairing. So fast a quench leaves more disorder than a real glass has, and the composition may really crystallise or unmix.", "cell": "Number 3 of 6. One cell's values scatter about the glass's.", "atoms_in_the_cell": {"Hf": 17, "O": 69, "Si": 15, "Ta": 2}, "structure": {"method": "A learned potential's quench, last relaxed in r²SCAN+rVV10 by our DFT code.", "cubic_cell_side_angstrom": 11.246, "positions_angstrom": {"Hf": [[1.96, 3.84, 3.26], [2.63, 1.49, 8.31], [0.3, 7.53, 6.36], [7.01, 5.3, 1.54], [9.11, 0.39, 4.74], [1.67, 10.52, 10.49], [6.53, 6.33, 4.63], [8.78, 5.27, 7.03], [10.64, 1.53, 10.28], [0.39, 5.04, 8.92], [9.52, 10.66, 1.57], [6.2, 10.67, 7.35], [6.99, 9.03, 2.78], [8.91, 4.27, 10.6], [5.66, 3.52, 10.02], [9.97, 7.45, 1.44], [1.39, 8.68, 3.04]], "O": [[3.39, 6.78, 0.4], [4.65, 6.39, 4.89], [9.36, 9.9, 5.72], [3.67, 0.6, 2.15], [9.65, 6.43, 3.14], [1.62, 3.47, 7.96], [1.4, 3.09, 5.42], [3.53, 4.55, 6.63], [4.23, 1.76, 9.59], [5.81, 1.59, 0.1], [5.71, 3.33, 5.51], [9.41, 7.43, 6.57], [7.38, 9.11, 7.28], [8.3, 10.49, 3.26], [3.64, 2.91, 3.38], [0.9, 9.3, 6.95], [4.0, 10.81, 11.14], [9.95, 3.76, 3.05], [1.24, 5.7, 10.54], [7.62, 4.87, 3.6], [11.04, 0.01, 0.34], [6.89, 0.02, 5.4], [7.07, 5.87, 6.44], [10.0, 1.06, 2.8], [9.89, 2.66, 0.64], [7.72, 2.82, 9.69], [8.97, 5.69, 0.76], [2.34, 9.89, 4.48], [6.84, 5.04, 10.71], [0.85, 7.17, 1.49], [4.54, 0.81, 4.64], [1.9, 1.13, 3.98], [5.88, 10.86, 9.34], [1.58, 8.29, 10.48], [9.72, 4.99, 5.33], [4.05, 2.06, 7.04], [5.23, 9.69, 2.07], [9.46, 1.15, 8.75], [2.6, 7.67, 6.04], [7.45, 3.28, 1.17], [0.21, 7.21, 8.52], [6.36, 1.54, 2.74], [2.42, 9.71, 1.4], [9.52, 5.42, 8.97], [6.71, 7.07, 2.61], [2.69, 10.76, 8.78], [4.41, 9.99, 6.75], [7.43, 8.22, 4.8], [0.8, 2.69, 2.17], [8.37, 8.84, 1.35], [2.15, 5.32, 4.78], [1.33, 1.29, 9.95], [8.68, 3.33, 7.34], [4.05, 4.32, 10.81], [8.15, 2.13, 4.72], [10.73, 3.5, 9.8], [1.92, 0.58, 6.52], [10.79, 9.23, 2.25], [5.09, 5.14, 1.79], [8.05, 0.6, 0.8], [2.48, 4.84, 1.72], [10.21, 7.88, 10.75], [2.88, 7.41, 3.35], [7.03, 1.29, 7.59], [0.34, 7.82, 4.47], [0.11, 9.9, 9.4], [0.81, 5.48, 6.88], [5.56, 3.96, 8.15], [10.85, 1.11, 5.4]], "Si": [[0.06, 8.32, 9.68], [10.46, 2.51, 2.17], [1.14, 1.43, 5.36], [3.08, 6.71, 4.77], [9.28, 5.01, 3.8], [1.8, 6.94, 0.18], [1.92, 4.31, 6.45], [3.78, 5.24, 0.86], [3.47, 1.3, 3.57], [4.75, 3.49, 6.83], [5.02, 0.53, 10.31], [3.89, 10.4, 1.5], [8.42, 8.67, 6.12], [8.23, 2.1, 8.26], [7.01, 1.73, 1.26]], "Ta": [[6.33, 1.71, 4.65], [2.58, 9.8, 6.29]]}}, "density": {"method": "The volume that VASP's r²SCAN+rVV10 gave after the learned potential's quench.", "known_error": "It was 4% from the measured density (root mean square) in 45 oxide glasses and dense films.", "g_per_cm3": 5.75}, "thermal_conductivity": {"method": "Calculated by the harmonic theory of Allen and Feldman, in r²SCAN+rVV10 without spin, by our plane-wave PAW DFT code. That relaxed the cell's atoms again at its volume, to 0.003 eV/Å, and found its force constants by perturbation theory, at 500 eV and Γ. They were interpolated to 4×4×4 wavevectors, with the long-ranged forces of the Born charges. A mode's diffusivity sums its couplings to the others by the heat flux, and we gave that sum's delta function a Gaussian's standard deviation of 1.3 meV, which is four spacings of the lower half of the modes. The modes have Bose–Einstein statistics, and the structure is frozen at every temperature. Anharmonicity, the long free paths of sound waves, any electrons' heat and a film's interfaces are left out.", "known_error": "It usually reads low, and it failed its check on films. For about 55 bulk oxide glasses at room temperature, it gave a median 0.8 of the measured value, and 0.65 to 1.1 for eight in ten. About a quarter of those were measured as diffusivities, which we multiplied by our own heat capacities. For 19 oxide and nitride films the median was 0.8 too, but that range was 0.5 to 1.6, and it predicted the changes between one laboratory's films no better than assuming none. In–Zn and In–Ga–Zn oxides read 0.45 to 0.75, and no oxide of Hf or Zr could be checked. Other temperatures are nearly unchecked, and the cold values can be much lower still, as Si₃N₄'s was at 100 K.", "at_300_k_w_per_m_k": 0.572, "along_x_y_and_z_at_300_k_w_per_m_k": [0.56, 0.552, 0.606], "by_temperature_w_per_m_k": {"100 K": 0.307, "150 K": 0.405, "200 K": 0.477, "250 K": 0.531, "300 K": 0.572, "400 K": 0.63, "500 K": 0.666, "600 K": 0.689}}, "dielectric_response": {"method": "Perturbation theory in r²SCAN+rVV10 by our DFT code, on a shifted 2×2×2 mesh, with the ions' part from the harmonic modes at Γ. One soft mode can dominate that part in a cell.", "known_error": "These weren't themselves checked against measurements. In 356 oxide cells both constants were a median 2% above those of a method in VASP, whose static constant erred by about 25% against measured oxides. That one was 1.6 to 1.8 times too high for five of nine films with much La or Zr, and only 0.4 to 0.6 of the four highest measured constants, those of Nb₂O₅, SrTa₂O₆, LaLuO₃ and a bismuth borate.", "electronic_dielectric_constant": 3.18, "static_dielectric_constant": 10.8, "mean_born_charges_e": {"Hf": 4.65, "O": -2.07, "Si": 3.58, "Ta": 5.16}}, "run_times": ["r²SCAN+rVV10 relaxation, perturbation theory with a field and Allen–Feldman sums in our DFT code (103 atoms): 751 s on 16 vCPUs (AMD EPYC)."]}